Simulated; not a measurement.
{"formula": "Bi2Te3", "space_group": "R-3m", "property": "the elastic constants, and the bulk, shear and Young's moduli", "method": {"name": "small strains, starting from the crystal as relaxed in revTPSS", "program": "VASP 6.6.1", "run_in": "revTPSS", "as_run": ["VASP strained the relaxed crystal, in revTPSS."], "by_quantity": ["bulk modulus: revTPSS, Hill's mean"], "in_general": "The cell is strained slightly along each independent direction, its atoms are relaxed, and the elastic constants are read from the stresses, in the ground state's own method and magnetic order. The moduli are Hill's means for a dense polycrystal at 0 K. They say how a perfect crystal gives at first, and nothing of when it yields or breaks. Our DFT code, VASP or ABINIT gives the forces and stresses, and our own scripts fit the constants to them. Outside our DFT code they also relax the atoms, and they correct VASP's stress for its cutoff."}, "notes": ["VASP strained the relaxed crystal, in revTPSS."], "structure": {"cell": {"a": 4.383, "c": 31.498}, "sites": [["Bi", "6c", 0, 0, 0.3983], ["Te", "3a", 0, 0, 0], ["Te", "6c", 0, 0, 0.2136]], "relaxed_in": "revTPSS", "starting_structure": "a measured one from the Crystallography Open Database"}, "values": {"bulk_modulus_in_GPa": 24, "shear_modulus_in_GPa": 16, "Young's_modulus_in_GPa": 40}, "notes_on_the_results": {"notes": ["Elastic constants in GPa (atoms relaxed under strains of about 1%, x along a and y in the plane of a and b): C₁₁ = 60.9, C₁₂ = 15.8, C₁₃ = 14.7, C₃₃ = 25.2, C₄₄ = 18.5, C₁₄ = −9.7.", "A polycrystal, by Hill's mean: bulk modulus 24.2 GPa, shear modulus 16.3 GPa, Young's modulus 39.9 GPa, Poisson's ratio 0.23."]}, "run_times": {"this_calculation": ["The learned potential PET-OMat, finite-difference Hessian to precondition DFT's relaxation, 5 runs (5 atoms): 13 to 15 s each on 4 vCPUs (AMD EPYC), summing to 67 s.", "VASP, revTPSS relaxation in a fixed cell for the elastic constants, 5 runs (5 atoms, 392 k-points): from 74 s (2 steps) to 7.5 min (3 steps) on 16 vCPUs (AMD EPYC), summing to 25 min.", "VASP, revTPSS single point for the elastic constants (5 atoms, 392 k-points): 1.9 min on 4 vCPUs (Intel Xeon).", "Together these used 6.8 vCPU-hours."]}}